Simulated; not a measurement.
{"series": "A free film of non-polar orthorhombic (Pbcn) HfO2 with (110) faces, 4 layers of cations thick, at its crystal's own lattice, with both faces ended alike", "what_changes": "the ending", "about": "These values are gathered from the members' own records, and the series may have further members that aren't given here. A pair of members is compared in the methods that have both. The methods disagree on it if two put it in opposite orders, each by more than any stated margin, and it's otherwise too close to tell if one is within that margin. Signs are counted likewise. A percentage is null where the mean size is within the margin. Agreement between methods doesn't show that they're right.", "quantities": [{"quantity": "the film's gap, in eV", "methods_and_checks": [{"for": ["bare"], "about": "Single points, in VASP unless another code is named, on r²SCAN+rVV10 structures that the learned potential PET-MAD searched, at 0 K with static nuclei. One-shot HSE06 is HSE06's energy and levels on r²SCAN+rVV10's orbitals, without self-consistency. The crystals' ionisation energies in HSE06, one-shot or self-consistent, against 9 from photoemission on oxides and GaN: 7% off on average (our mark is 10%), and 3 are too large in size; the changes between them are 71% off (mark 50%), and 24 of 27 go the right way. This missed our marks. A search with twice the effort, from another seed, found a lower form, by over 0.02 J/m², in 0 of 40 bare films that keep their phase. The largest gain was 0.00 J/m², or 0% of their mean surface energy. The records give the forms so found, but a film with no such start may have missed as much. One-shot gaps are wider than self-consistent ones by 10% in TiO2, 32% in CeO2, and within 5% of them in our other compounds that had both."}, {"for": ["2 × (H2O taken up) on each face", "3 × (H2O taken up) on each face"], "about": "Single points, in VASP unless another code is named, on r²SCAN+rVV10 structures that the learned potential PET-MAD searched, at 0 K with static nuclei. One-shot HSE06 is HSE06's energy and levels on r²SCAN+rVV10's orbitals, without self-consistency. The crystals' ionisation energies in HSE06, one-shot or self-consistent, against 9 from photoemission on oxides and GaN: 7% off on average (our mark is 10%), and 3 are too large in size; the changes between them are 71% off (mark 50%), and 24 of 27 go the right way. This missed our marks. A search with twice the effort, from another seed, found a lower form, by over 0.02 J/m², in 3 of 34 films with an ending or moved ions that keep their phase. The largest gain was 0.09 J/m², or 8% of their mean surface energy. The records give the forms so found, but a film with no such start may have missed as much. With hydrogen on the faces, the levels depend on which of several nearly tied arrangements is lowest. In 33 of our first 94 watered films with several forms, those within 0.1 eV of each other differed by over 0.5 eV in the vacuum's step, and by up to 1.9 eV, or 30% of an ionisation energy. One-shot gaps are wider than self-consistent ones by 10% in TiO2, 32% in CeO2, and within 5% of them in our other compounds that had both."}], "members": [{"member": "bare", "r²SCAN+rVV10": 4.87, "one-shot HSE06": 6.02, "HSE06": 5.86}, {"member": "2 × (H2O taken up) on each face", "r²SCAN+rVV10": 5.52, "one-shot HSE06": 6.76}, {"member": "3 × (H2O taken up) on each face", "note": "Some of its molecules are on no cation, and its levels depend on how those are turned, so they aren't compared."}], "agreement": {"margin": 0.05, "all methods": {"on_each_member's_sign": {"agree": 2, "disagree": 0}, "on_each_pair's_order": {"agree": 1, "disagree": 0}}, "one-shot HSE06 against r²SCAN+rVV10": {"on_each_member's_sign": {"agree": 2, "disagree": 0}, "on_each_pair's_order": {"agree": 1, "disagree": 0}, "mean_difference": 1.19, "mean_absolute_difference_as_percent_of_the_mean_size": 23.0, "mean_absolute_difference_in_changes_between_members_as_percent_of_their_mean_size": 13.8}}}, {"quantity": "the crystal's ionisation energy through the film's faces, as their mean, in eV", "methods_and_checks": [{"for": ["bare"], "about": "Single points, in VASP unless another code is named, on r²SCAN+rVV10 structures that the learned potential PET-MAD searched, at 0 K with static nuclei. One-shot HSE06 is HSE06's energy and levels on r²SCAN+rVV10's orbitals, without self-consistency. The crystals' ionisation energies in HSE06, one-shot or self-consistent, against 9 from photoemission on oxides and GaN: 7% off on average (our mark is 10%), and 3 are too large in size; the changes between them are 71% off (mark 50%), and 24 of 27 go the right way. This missed our marks. A search with twice the effort, from another seed, found a lower form, by over 0.02 J/m², in 0 of 40 bare films that keep their phase. The largest gain was 0.00 J/m², or 0% of their mean surface energy. The records give the forms so found, but a film with no such start may have missed as much. One-shot gaps are wider than self-consistent ones by 10% in TiO2, 32% in CeO2, and within 5% of them in our other compounds that had both."}, {"for": ["2 × (H2O taken up) on each face", "3 × (H2O taken up) on each face"], "about": "Single points, in VASP unless another code is named, on r²SCAN+rVV10 structures that the learned potential PET-MAD searched, at 0 K with static nuclei. One-shot HSE06 is HSE06's energy and levels on r²SCAN+rVV10's orbitals, without self-consistency. The crystals' ionisation energies in HSE06, one-shot or self-consistent, against 9 from photoemission on oxides and GaN: 7% off on average (our mark is 10%), and 3 are too large in size; the changes between them are 71% off (mark 50%), and 24 of 27 go the right way. This missed our marks. A search with twice the effort, from another seed, found a lower form, by over 0.02 J/m², in 3 of 34 films with an ending or moved ions that keep their phase. The largest gain was 0.09 J/m², or 8% of their mean surface energy. The records give the forms so found, but a film with no such start may have missed as much. With hydrogen on the faces, the levels depend on which of several nearly tied arrangements is lowest. In 33 of our first 94 watered films with several forms, those within 0.1 eV of each other differed by over 0.5 eV in the vacuum's step, and by up to 1.9 eV, or 30% of an ionisation energy. One-shot gaps are wider than self-consistent ones by 10% in TiO2, 32% in CeO2, and within 5% of them in our other compounds that had both."}], "members": [{"member": "bare", "r²SCAN+rVV10": 7.07, "one-shot HSE06": 7.81, "HSE06": 7.76}, {"member": "2 × (H2O taken up) on each face", "r²SCAN+rVV10": 7.4, "one-shot HSE06": 8.13}, {"member": "3 × (H2O taken up) on each face", "note": "Some of its molecules are on no cation, and its levels depend on how those are turned, so they aren't compared."}], "agreement": {"margin": 0.05, "all methods": {"on_each_member's_sign": {"agree": 2, "disagree": 0}, "on_each_pair's_order": {"agree": 1, "disagree": 0}}, "one-shot HSE06 against r²SCAN+rVV10": {"on_each_member's_sign": {"agree": 2, "disagree": 0}, "on_each_pair's_order": {"agree": 1, "disagree": 0}, "mean_difference": 0.735, "mean_absolute_difference_as_percent_of_the_mean_size": 10.2, "mean_absolute_difference_in_changes_between_members_as_percent_of_their_mean_size": 3.0}}}, {"quantity": "the mean surface stress, in N/m", "methods_and_checks": [{"for": ["bare"], "about": "Single points, in VASP unless another code is named, on r²SCAN+rVV10 structures that the learned potential PET-MAD searched, at 0 K with static nuclei. One-shot HSE06 is HSE06's energy and levels on r²SCAN+rVV10's orbitals, without self-consistency. It hasn't been checked against measurements. A search with twice the effort, from another seed, found a lower form, by over 0.02 J/m², in 0 of 40 bare films that keep their phase. The largest gain was 0.00 J/m², or 0% of their mean surface energy. The records give the forms so found, but a film with no such start may have missed as much."}, {"for": ["2 × (H2O taken up) on each face", "3 × (H2O taken up) on each face"], "about": "Single points, in VASP unless another code is named, on r²SCAN+rVV10 structures that the learned potential PET-MAD searched, at 0 K with static nuclei. One-shot HSE06 is HSE06's energy and levels on r²SCAN+rVV10's orbitals, without self-consistency. It hasn't been checked against measurements. A search with twice the effort, from another seed, found a lower form, by over 0.02 J/m², in 3 of 34 films with an ending or moved ions that keep their phase. The largest gain was 0.09 J/m², or 8% of their mean surface energy. The records give the forms so found, but a film with no such start may have missed as much."}], "members": [{"member": "bare", "r²SCAN+rVV10": -1.81}, {"member": "2 × (H2O taken up) on each face", "r²SCAN+rVV10": -0.01}, {"member": "3 × (H2O taken up) on each face", "note": "Some of its molecules are on no cation, and its levels depend on how those are turned, so they aren't compared.", "r²SCAN+rVV10": 0.32}]}, {"quantity": "the mean surface energy of its two faces, against free H2O at 0 K, in J/m²", "methods_and_checks": ["Single points, in VASP unless another code is named, on r²SCAN+rVV10 structures that the learned potential PET-MAD searched, at 0 K with static nuclei. One-shot HSE06 is HSE06's energy and levels on r²SCAN+rVV10's orbitals, without self-consistency. r²SCAN+rVV10's adsorption energies of water, with no vibrations, against 10 heats measured on oxides' powders: 39% off on average (our mark is 25%), and 10 are too large in size; the changes between them are 59% off (mark 50%), and 26 of 33 go the right way. This missed our marks. r²SCAN+rVV10's adsorption energies of water and ammonia, with no vibrations, against 6 from thermal desorption off single faces of TiO2 and MgO: 24% off on average (our mark is 25%), and 5 are too large in size; the changes between them are 40% off (mark 50%), and 6 of 6 go the right way. This met our marks. r²SCAN+rVV10's surface energies with water, against 7 measured on powders: 62% off on average (our mark is 25%), and 0 are too large in size; the changes between them are 92% off (mark 50%), and 13 of 17 go the right way. This missed our marks. A search with twice the effort, from another seed, found a lower form, by over 0.02 J/m², in 3 of 34 films with an ending or moved ions that keep their phase. The largest gain was 0.09 J/m², or 8% of their mean surface energy. The records give the forms so found, but a film with no such start may have missed as much."], "members": [{"member": "2 × (H2O taken up) on each face", "r²SCAN+rVV10": 0.075, "r²SCAN": -0.022, "PBEsol": -0.068, "LDA": -0.184, "one-shot HSE06": -0.009}, {"member": "3 × (H2O taken up) on each face", "note": "Some of its molecules are on no cation, and its levels depend on how those are turned, so they aren't compared.", "r²SCAN+rVV10": -0.255, "r²SCAN": -0.305, "PBEsol": -0.355, "LDA": -0.588, "one-shot HSE06": -0.237}], "agreement": {"margin": 0.02, "all methods": {"on_each_member's_sign": {"agree": 1, "disagree": 1}, "on_each_pair's_order": {"agree": 1, "disagree": 0}}, "r²SCAN against r²SCAN+rVV10": {"on_each_member's_sign": {"agree": 1, "disagree": 1}, "on_each_pair's_order": {"agree": 1, "disagree": 0}, "mean_difference": -0.0735, "mean_absolute_difference_as_percent_of_the_mean_size": 44.5, "mean_absolute_difference_in_changes_between_members_as_percent_of_their_mean_size": 14.2}, "PBEsol against r²SCAN+rVV10": {"on_each_member's_sign": {"agree": 1, "disagree": 1}, "on_each_pair's_order": {"agree": 1, "disagree": 0}, "mean_difference": -0.121, "mean_absolute_difference_as_percent_of_the_mean_size": 73.6, "mean_absolute_difference_in_changes_between_members_as_percent_of_their_mean_size": 13.0}, "LDA against r²SCAN+rVV10": {"on_each_member's_sign": {"agree": 1, "disagree": 1}, "on_each_pair's_order": {"agree": 1, "disagree": 0}, "mean_difference": -0.296, "mean_absolute_difference_as_percent_of_the_mean_size": 179.4, "mean_absolute_difference_in_changes_between_members_as_percent_of_their_mean_size": 22.4}, "one-shot HSE06 against r²SCAN+rVV10": {"on_each_member's_sign": {"agree": 1, "disagree": 0, "too_close_to_tell": 1}, "on_each_pair's_order": {"agree": 1, "disagree": 0}, "mean_difference": -0.033, "mean_absolute_difference_as_percent_of_the_mean_size": 30.9, "mean_absolute_difference_in_changes_between_members_as_percent_of_their_mean_size": 30.9}}}, {"quantity": "the film's energy over the compound's usual crystal, against free H2O at 0 K, in meV per cation", "methods_and_checks": ["Single points, in VASP unless another code is named, on r²SCAN+rVV10 structures that the learned potential PET-MAD searched, at 0 K with static nuclei. One-shot HSE06 is HSE06's energy and levels on r²SCAN+rVV10's orbitals, without self-consistency. r²SCAN+rVV10's adsorption energies of water, with no vibrations, against 10 heats measured on oxides' powders: 39% off on average (our mark is 25%), and 10 are too large in size; the changes between them are 59% off (mark 50%), and 26 of 33 go the right way. This missed our marks. r²SCAN+rVV10's adsorption energies of water and ammonia, with no vibrations, against 6 from thermal desorption off single faces of TiO2 and MgO: 24% off on average (our mark is 25%), and 5 are too large in size; the changes between them are 40% off (mark 50%), and 6 of 6 go the right way. This met our marks. r²SCAN+rVV10's surface energies with water, against 7 measured on powders: 62% off on average (our mark is 25%), and 0 are too large in size; the changes between them are 92% off (mark 50%), and 13 of 17 go the right way. This missed our marks. A search with twice the effort, from another seed, found a lower form, by over 0.02 J/m², in 3 of 34 films with an ending or moved ions that keep their phase. The largest gain was 0.09 J/m², or 8% of their mean surface energy. The records give the forms so found, but a film with no such start may have missed as much."], "members": [{"member": "2 × (H2O taken up) on each face", "r²SCAN+rVV10": 143.3, "r²SCAN": 86.1, "PBEsol": 112.2, "LDA": 128.5, "one-shot HSE06": 62.6}, {"member": "3 × (H2O taken up) on each face", "note": "Some of its molecules are on no cation, and its levels depend on how those are turned, so they aren't compared.", "r²SCAN+rVV10": 42.4, "r²SCAN": -0.4, "PBEsol": 24.7, "LDA": 5.2, "one-shot HSE06": -7.0}], "agreement": {"margin": 3.0, "all methods": {"on_each_member's_sign": {"agree": 1, "disagree": 1}, "on_each_pair's_order": {"agree": 1, "disagree": 0}}, "r²SCAN against r²SCAN+rVV10": {"on_each_member's_sign": {"agree": 1, "disagree": 0, "too_close_to_tell": 1}, "on_each_pair's_order": {"agree": 1, "disagree": 0}, "mean_difference": -50.0, "mean_absolute_difference_as_percent_of_the_mean_size": 53.9, "mean_absolute_difference_in_changes_between_members_as_percent_of_their_mean_size": 14.3}, "PBEsol against r²SCAN+rVV10": {"on_each_member's_sign": {"agree": 2, "disagree": 0}, "on_each_pair's_order": {"agree": 1, "disagree": 0}, "mean_difference": -24.4, "mean_absolute_difference_as_percent_of_the_mean_size": 26.3, "mean_absolute_difference_in_changes_between_members_as_percent_of_their_mean_size": 13.3}, "LDA against r²SCAN+rVV10": {"on_each_member's_sign": {"agree": 2, "disagree": 0}, "on_each_pair's_order": {"agree": 1, "disagree": 0}, "mean_difference": -26.0, "mean_absolute_difference_as_percent_of_the_mean_size": 28.0, "mean_absolute_difference_in_changes_between_members_as_percent_of_their_mean_size": 22.2}, "one-shot HSE06 against r²SCAN+rVV10": {"on_each_member's_sign": {"agree": 1, "disagree": 1}, "on_each_pair's_order": {"agree": 1, "disagree": 0}, "mean_difference": -65.1, "mean_absolute_difference_as_percent_of_the_mean_size": 70.1, "mean_absolute_difference_in_changes_between_members_as_percent_of_their_mean_size": 31.0}}}, {"quantity": "the energy of the change from the bare film, against free H2O at 0 K, in eV for each (H2O taken up)", "methods_and_checks": ["Single points, in VASP unless another code is named, on r²SCAN+rVV10 structures that the learned potential PET-MAD searched, at 0 K with static nuclei. One-shot HSE06 is HSE06's energy and levels on r²SCAN+rVV10's orbitals, without self-consistency. r²SCAN+rVV10's adsorption energies of water, with no vibrations, against 10 heats measured on oxides' powders: 39% off on average (our mark is 25%), and 10 are too large in size; the changes between them are 59% off (mark 50%), and 26 of 33 go the right way. This missed our marks. r²SCAN+rVV10's adsorption energies of water and ammonia, with no vibrations, against 6 from thermal desorption off single faces of TiO2 and MgO: 24% off on average (our mark is 25%), and 5 are too large in size; the changes between them are 40% off (mark 50%), and 6 of 6 go the right way. This met our marks. r²SCAN+rVV10's surface energies with water, against 7 measured on powders: 62% off on average (our mark is 25%), and 0 are too large in size; the changes between them are 92% off (mark 50%), and 13 of 17 go the right way. This missed our marks. A search with twice the effort, from another seed, found a lower form, by over 0.02 J/m², in 3 of 34 films with an ending or moved ions that keep their phase. The largest gain was 0.09 J/m², or 8% of their mean surface energy. The records give the forms so found, but a film with no such start may have missed as much."], "members": [{"member": "2 × (H2O taken up) on each face", "r²SCAN+rVV10": -2.133, "r²SCAN": -1.998, "PBEsol": -1.879, "LDA": -2.207, "one-shot HSE06": -1.814}, {"member": "3 × (H2O taken up) on each face", "note": "Some of its molecules are on no cation, and its levels depend on how those are turned, so they aren't compared.", "r²SCAN+rVV10": -1.691, "r²SCAN": -1.562, "PBEsol": -1.486, "LDA": -1.8, "one-shot HSE06": -1.395}], "agreement": {"margin": 0.03, "all methods": {"on_each_member's_sign": {"agree": 2, "disagree": 0}, "on_each_pair's_order": {"agree": 1, "disagree": 0}}, "r²SCAN against r²SCAN+rVV10": {"on_each_member's_sign": {"agree": 2, "disagree": 0}, "on_each_pair's_order": {"agree": 1, "disagree": 0}, "mean_difference": 0.132, "mean_absolute_difference_as_percent_of_the_mean_size": 6.9, "mean_absolute_difference_in_changes_between_members_as_percent_of_their_mean_size": 1.4}, "PBEsol against r²SCAN+rVV10": {"on_each_member's_sign": {"agree": 2, "disagree": 0}, "on_each_pair's_order": {"agree": 1, "disagree": 0}, "mean_difference": 0.23, "mean_absolute_difference_as_percent_of_the_mean_size": 12.0, "mean_absolute_difference_in_changes_between_members_as_percent_of_their_mean_size": 11.1}, "LDA against r²SCAN+rVV10": {"on_each_member's_sign": {"agree": 2, "disagree": 0}, "on_each_pair's_order": {"agree": 1, "disagree": 0}, "mean_difference": -0.0915, "mean_absolute_difference_as_percent_of_the_mean_size": 4.8, "mean_absolute_difference_in_changes_between_members_as_percent_of_their_mean_size": 7.9}, "one-shot HSE06 against r²SCAN+rVV10": {"on_each_member's_sign": {"agree": 2, "disagree": 0}, "on_each_pair's_order": {"agree": 1, "disagree": 0}, "mean_difference": 0.307, "mean_absolute_difference_as_percent_of_the_mean_size": 16.1, "mean_absolute_difference_in_changes_between_members_as_percent_of_their_mean_size": 5.2}}}]}